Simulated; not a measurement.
{"formula": "La3Rh2Cu2Ge2Si2", "space_group": "Immm", "property": "plasma frequency and Fermi velocity", "method": {"name": "r²SCAN", "program": "The DFT code and BoltzTraP2 26.3.1", "known_error": "In our tests on 28 metals, its plasma frequencies missed the measured ones by 13% in the median and were mostly too high, most of all in the magnets Fe and FeSn, at 1.7 and 2.6 times the measured."}, "notes": ["BoltzTraP2 interpolated the bands from 443 irreducible k-points. The sums over the Fermi surface are at 300 K, without spin–orbit coupling. The plasma frequency is Drude's, unscreened. All electrons are taken to have one mean free path λ, which isn't calculated. Correlations that make electrons heavier are left out."], "values": {"plasma_frequency_eV": 3.19, "rms_fermi_velocity_1e5_m_per_s": 3.84, "resistivity_times_mean_free_path_1e-16_ohm_m2": 19.5, "lowest_plasma_frequency_eV": 3.11, "highest_plasma_frequency_eV": 3.24, "resistivity_times_mean_free_path_along_best_axis_1e-16_ohm_m2": 17.9, "resistivity_times_mean_free_path_along_worst_axis_1e-16_ohm_m2": 22.9}, "structure": {"cell": {"a": 4.214, "b": 4.184, "c": 24.658}, "sites": [["La", "2a", 0, 0, 0], ["La", "4j", 0.5, 0, 0.3515], ["Rh", "4i", 0, 0, 0.2493], ["Cu", "4j", 0.5, 0, 0.1008], ["Ge", "4i", 0, 0, 0.4481], ["Si", "4j", 0.5, 0, 0.1995]], "relaxed_in": "r²SCAN", "starting_structure": "a calculated one from the Open Quantum Materials Database"}, "ground_state": {"method": "r²SCAN", "program": "dft", "energy_above_hull_meV_per_atom": 15, "magnetic_order": "none"}, "notes_on_the_results": {"notes": ["The plasma frequency is 3.24 eV along b, 3.23 along c and 3.11 along a, with a root mean square of 3.19. On their own k-mesh, these sums have 0.52 states per eV and atom at the Fermi level.", "The resistivity times λ is 17.9 × 10⁻¹⁶ Ω m² along b, 18.3 along a and 22.9 along c, with a harmonic mean of 19.5."]}, "run_times": {"this_property": ["r²SCAN single point with band energies, 5 runs (11 atoms, 200 k-points): from 9 s (bands at 75 k-points) to 38 s (bands at 320 k-points) on 16 vCPUs (AMD EPYC), summing to 95 s.", "BoltzTraP2, band interpolation and Boltzmann transport, 3 runs (11 atoms, 7 bands): from 4 s (75 irreducible k-points) to 4 s (443 irreducible k-points) on 4 vCPUs (AMD EPYC), summing to 12 s.", "Together these used 26 vCPU-minutes."]}}